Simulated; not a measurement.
{"property": "formation energy and charge levels of a defect in a 2D semiconductor or insulator", "host": "monolayer arsenene (buckled honeycomb)", "formula": "As", "defect": "an adatom of Cu", "symbol": "Cu_ad", "series": ["Adatoms on monolayer arsenene, with what is put in changing", "Monolayers with Cu as an adatom, with the host changing"], "method": "Plane-wave PAW DFT in our DFT code, on a free-standing monolayer that repeats only in its plane, with no symmetry and no vibrations. r²SCAN+rVV10 made 88 rough relaxations in a cell of 32 sites at one k-point, from different sites, remade bonds, random moves and net spins, and from the lowest neutral shapes among 120 relaxations in a learned potential. The search had no starts from the learned potential PET-MAD. In 3,051 other cases its starts gave a neutral form over 0.1 eV (4% of a typical gap) below the other first starts' in 1.0%, and such a form of another defect in 2.4%. That test covered only neutral states. r²SCAN+rVV10 relaxed the lowest few at each charge in the main cell of 72 sites at Γ, and HSE06, which has no dispersion here, relaxed the lowest few of those, and each charge's shape at the next. r²SCAN+rVV10 also tried HSE06's lowest. rev-vdW-DF2 relaxed only r²SCAN+rVV10's lowest, or failing that HSE06's. Each of these three functionals has its own lattice, which is held. Forces were brought under 0.025 eV/Å. The charges from −2 to +2 were tried. The screened hybrid is a single point on HSE06's structure. It is r²SCAN with a share of exact exchange that follows the sheet's calculated screening, from 8% at short range to 100% at long range. Spin–orbit coupling is only in the values that name it, which are single points with any moment along the normal. Each listed charge's lowest state in the main cell was tested by our DFT code's search for lower electronic states. A charged cell is corrected to a lone defect by our own form of the dielectric-slab correction (after Komsa and others, Phys. Rev. X 4, 031044), with r²SCAN+rVV10's static polarisabilities and the far atoms' potentials.", "lab_check_and_known_error": "This kind missed its lab check for levels, sites and ionisation energies, and passed it for the type of doping. The levels were measured by tunnelling in Mo and W dichalcogenides on substrates, while these sheets are free, and are themselves uncertain by 0.1 to 0.35 eV. With spin–orbit shifts added, HSE06's one-electron levels missed 21 measured depths by 0.30 eV on average (14% of the gap, against a mark of 10%), mostly by being shallower, and ordered 87% of clearly different pairs rightly. Its charge transition levels missed 12 by 0.29 eV (15%), the screened hybrid's by 0.27 (14%), and both ordered only 55% rightly. HSE06 had the measured type of doping in 24 of 26 cases, and the site, shape or spin in 10 of 14, some of them measured on thicker crystals, and two hosts' ionisation energies missed by 3% on average. Before doubtful measurements were set aside those were 25 of 29, 10 of 15 and, for three hosts, 6%. No formation energy was checked against a measurement. In r²SCAN+rVV10, and mostly in Mo and W dichalcogenides, a cell about twice as large moved formation energies and levels by 0.02 eV on average (under 1% of the mean energy or gap), though a shallow carrier's can move by 0.2. In that functional VASP repeated 49 formation energies to 0.02 eV on average (0.7% of their mean size), and 99 levels to under 0.01 eV (0.3% of the gap). In 59 cases from across this kind, a search with three times the starts found an HSE06 state that was over 0.1 eV lower (4% of a typical gap) at 10 of 195 charges, by up to 0.85 eV, though at none in a Mo or W dichalcogenide.", "definitions": "A defect counts as named while its guests stay near their sites and no other atom leaves its own by most of a bond. Other defects of the same atoms, such as swaps, weren't searched in full. Charge transition levels are thermodynamic, between the lowest shapes and spins found at each charge, and include the weakly screened energy of charging a sheet in vacuum. Of the band gaps, only the screened hybrid's and G₀W₀'s have that energy too, so a level just beyond another method's edge (a negative depth) can be inside a free sheet's gap. The screened hybrid's depths can be a few tenths of an eV too large, as its gap is mostly wider than G₀W₀'s and lacks spin–orbit coupling. A substrate or a dielectric would narrow the gap, and make donors and acceptors shallower. A carrier spreads over the cell if its mean weight on the outer half of the atoms is over 60% of that on all. A charge that is only such a carrier isn't counted, and a method that doesn't hold a charge has no value for its levels. A defect that is positive at mid-gap acts as a donor, and one that is negative as an acceptor, while a neutral one may still be a deep trap. There two charges are given where a level lies within 0.1 eV, and a neutral defect's spread carrier counts as given up. The screening length is 2π times the in-plane polarisability. One-electron levels are Kohn–Sham eigenvalues above that method's valence band, aligned by the far atoms with no charge correction. They're among the ten bands on either side of the last filled one, less those that spread over the cell. Without spin or spin–orbit coupling each holds two electrons. HSE06's solid reservoirs have r²SCAN+rVV10's cells, which are scaled to its own minimum unless they hold layers, chains or molecules. In a limit that is rich in one of the host's elements, the monolayer sets the other's, and no further compound is considered. A method in which the monolayer is unstable against its elements has no such limits. Heights count from the bent sheet, and nearest atoms are in Å from the defect's middle, with z along the normal. Moments are Hirshfeld's. A small v is a vacancy.", "notes": ["Cu_ad(+1) bends or strains the whole cell, so its energy depends on the cell's size.", "Cu_ad(0) is counted, in r²SCAN+rVV10 and the runs that start from it, with another shape. There: One Cu lies 0.52 Å beyond the sheet's outer plane of atoms, in line with a site of As on the sheet's far side along the normal, with 4 As at 2.27, 2.40 (×2) and 2.42 Å. Of the host's atoms, these have drawn apart: As–As from 2.47 to 3.85 Å. The sheet bends by 0.5 Å across the cell.", "Cu_ad(-1) bends or strains the whole cell, so its energy depends on the cell's size.", "At the charge +2, r²SCAN+rVV10 didn't hold a further hole at the defect.", "In r²SCAN+rVV10 the level to the charge -2 lies well inside the conduction band, and isn't listed."], "host_values": {"lattice_constants_Å": {"HSE06": [3.566], "r²SCAN+rVV10": [3.562], "rev-vdW-DF2": [3.593]}, "bonds_in_HSE06_Å": {"As–As": [2.47]}, "band_gap_eV": {"HSE06": 2.27, "screened hybrid": 3.08, "r²SCAN+rVV10": 1.92, "rev-vdW-DF2": 1.56, "r²SCAN+rVV10 with spin–orbit coupling": 1.8, "G₀W₀ from r²SCAN, on HSE06's structure": 3.05}, "valence_band_from_the_vacuum_eV": {"HSE06": -5.86, "screened hybrid": -6.29, "r²SCAN+rVV10": -5.67, "rev-vdW-DF2": -5.49, "r²SCAN+rVV10 with spin–orbit coupling": -5.54}, "static_screening_length_in_r²SCAN+rVV10_Å": 25.6}, "states": [{"charge": 1, "method": "HSE06", "net_spin_μB": 0, "structure": "One Cu lies 1.20 Å beyond the sheet's outer plane of atoms, in line with a site of As on the sheet's far side along the normal, with 4 As at 2.43 (×3) and 2.98 Å. The sheet bends by 0.6 Å across the cell.", "Bader_charges_e": ["Cu +0.33"], "charge_correction_eV": 0.75, "nearest_atoms": ["Cu 0.00 0.00 1.36", "As -1.70 0.98 -0.08", "As 1.69 0.98 -0.09", "As 0.00 -1.96 -0.09", "As 0.00 0.00 -1.63"], "next_states_found": [{"higher_by_eV": {"HSE06": 0.1}, "net_spin_μB": 0, "structure": "One Cu lies 1.30 Å beyond the sheet's outer plane of atoms, in a hollow, with 3 As at 2.48 Å. The sheet bends by 0.6 Å across the cell."}]}, {"charge": 0, "method": "HSE06", "net_spin_μB": 1, "structure": "One Cu lies 1.38 Å beyond the sheet's outer plane of atoms, in a hollow, with 3 As at 2.49 Å. The sheet bends by 0.3 Å across the cell.", "largest_moments_μB": ["As 0.16", "As 0.16", "As 0.16", "Cu 0.12"], "Bader_charges_e": ["Cu +0.21"], "nearest_atoms": ["Cu 0.00 0.00 1.81", "As -1.73 -1.00 0.32", "As 0.00 2.00 0.32", "As 1.73 -1.00 0.32", "As -1.82 1.06 -1.02", "As 1.83 1.06 -1.02", "As 0.00 -2.11 -1.02"], "next_states_found": [{"higher_by_eV": {"HSE06": 0.02}, "net_spin_μB": 1, "structure": "One Cu lies 0.67 Å beyond the sheet's outer plane of atoms, in line with a site of As on the sheet's far side along the normal, with 4 As at 2.30, 2.44 (×2) and 2.51 Å. Of the host's atoms, these have drawn apart: As–As from 2.47 to 3.80 Å. The sheet bends by 0.5 Å across the cell."}, {"higher_by_eV": {"HSE06": 0.17}, "net_spin_μB": 1, "structure": "One Cu lies 1.31 Å beyond the sheet's outer plane of atoms, in line with a site of As on the sheet's far side along the normal, with 4 As at 2.47 (×3) and 2.96 Å. The sheet bends by 0.3 Å across the cell."}]}, {"charge": -1, "method": "HSE06", "net_spin_μB": 0, "structure": "One As lies 1.00 Å outwards and 0.58 Å sideways from a site of As, with 1 Cu at 2.28 Å and 2 As at 2.47 Å. From it, that site's other neighbours are 1 As at 4.46 Å. One Cu lies 0.06 Å outwards and 1.34 Å sideways from a site of As, with 6 As at 2.28, 2.34, 2.55 (×2) and 2.95 (×2) Å. The sheet bends by 0.8 Å across the cell.", "Bader_charges_e": ["As -0.17", "Cu +0.15"], "charge_correction_eV": 0.72, "nearest_atoms": ["As -0.83 0.48 2.04", "Cu 0.83 -0.48 0.80", "As -0.45 2.12 0.23", "As -2.06 -0.66 0.22", "As 1.75 -1.01 -1.28", "As 3.28 0.09 0.35", "As 1.56 -2.89 0.35", "As -4.08 0.17 1.33", "As -2.19 3.46 1.33", "As -2.04 -2.99 1.09", "As 1.57 3.27 1.10"], "next_states_found": [{"higher_by_eV": {"HSE06": 0.43}, "net_spin_μB": 0, "structure": "One Cu lies 1.45 Å beyond the sheet's outer plane of atoms, in a hollow, with 3 As at 2.50 Å. The sheet bends by 0.1 Å across the cell."}]}], "lowest_neutral_shapes_of_the_search": [{"method": "r²SCAN+rVV10, roughly, in the small cell", "above_the_lowest_eV": 0.0, "net_spin_μB": 1, "structure": "One Cu lies 0.57 Å beyond the sheet's outer plane of atoms, in line with a site of As on the sheet's far side along the normal, with 4 As at 2.27, 2.38 (×2) and 2.43 Å. Of the host's atoms, these have drawn apart: As–As from 2.47 to 3.77 Å. The sheet bends by 0.3 Å across the cell."}, {"method": "r²SCAN+rVV10, roughly, in the small cell", "above_the_lowest_eV": 0.16, "net_spin_μB": 1, "structure": "One Cu lies 1.31 Å beyond the sheet's outer plane of atoms, in a hollow, with 3 As at 2.43 Å."}, {"method": "r²SCAN+rVV10, roughly, in the small cell", "above_the_lowest_eV": 0.26, "net_spin_μB": 1, "structure": "One Cu lies 1.19 Å beyond the sheet's outer plane of atoms, in line with a site of As on the sheet's far side along the normal, with 4 As at 2.38, 2.41 (×2) and 2.76 Å. The sheet bends by 0.2 Å across the cell."}], "run_times": ["r²SCAN+rVV10 single point in our DFT code (32 atoms): 14 s on 4 vCPUs (AMD EPYC).", "r²SCAN+rVV10 rough relaxations of the search, up to eight in turn, in our DFT code, 17 runs (33 atoms): 70 to 2,741 s each on 4 vCPUs (AMD EPYC 9755).", "relaxations with a learned potential, and not DFT (33 atoms): 6 s on one shared H100.", "r²SCAN+rVV10 single point in our DFT code, 5 runs (72 to 73 atoms): 25 to 124 s each on 16 vCPUs (AMD EPYC, AMD EPYC 9755, Intel Xeon, Intel Xeon 6975P-C).", "r²SCAN+rVV10 relaxation in our DFT code, 11 runs (73 atoms): 85 to 660 s each on 16 vCPUs (AMD EPYC 9755).", "HSE06 single point in our DFT code (72 atoms): 18 s on one H200.", "HSE06 relaxation in our DFT code, 9 runs (73 atoms): 12 to 25 s each on one H100.", "HSE06 search for a lower electronic state in our DFT code, 5 runs (73 atoms): 30 to 38 s each on one H100.", "r²SCAN+rVV10 search for a lower electronic state in our DFT code, 3 runs (73 atoms): 227 to 253 s each on 16 vCPUs (AMD EPYC 9755).", "screened hybrid single point in our DFT code (72 atoms): 23 s on one H200.", "screened hybrid single point with a search for a lower electronic state in our DFT code, 3 runs (73 atoms): 30 to 78 s each on one H100.", "rev-vdW-DF2 single point in our DFT code (72 atoms): 17 s on 16 vCPUs (AMD EPYC).", "rev-vdW-DF2 relaxation with a search for a lower electronic state in our DFT code, 3 runs (73 atoms): 96 to 247 s each on 16 vCPUs (AMD EPYC 9755).", "r²SCAN+rVV10 spin–orbit single point in our DFT code (72 atoms): 10 s on one H200.", "r²SCAN+rVV10 spin–orbit single point with a search for a lower electronic state in our DFT code, 3 runs (73 atoms): 15 to 28 s each on one H100."]}